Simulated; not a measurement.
{"formula": "Zr4As3P", "space_group": "P-3m1", "property": "relaxed structure and formation energy", "method": {"name": "r²SCAN", "program": "dft", "known_error": "On compounds other than oxides and halides in our tests, it missed measured formation enthalpies by 0.06 eV per atom and volumes by 1.6% on average. Its competing phases and elements may have used any of our builds. Put on one zero, their energies agreed within 0.13 meV per atom in nine of ten, but about one magnetic run in fifty ended in another state."}, "notes": ["A learned potential took the relaxation's first steps, and DFT finished it. No distortion of lower symmetry was looked for, except any that an order of spins or orbitals brings, so the crystal may be unstable against one.", "The hull is built from a list of measured and predicted phases of these elements, in the same method. Most of those were relaxed by a learned potential and then loosely by DFT, which in a few left the potential's cell as it was.", "In our tests the cohesive energies of 22 transition metals missed by 0.4 eV per atom on average, and a compound carries its elements' errors in proportion.", "The states at the Fermi level are averaged over about 0.1 eV.", "A label such as Zr1 counts that element's sites, in the structure's order.", "Our list of phases has no other structure of this formula, so none was compared."], "values": {"formation_energy_eV_per_atom": -1.415, "energy_above_hull_meV_per_atom": 1, "cohesive_energy_eV_per_atom": 5.76, "band_gap_eV": 0.0, "states_at_fermi_level_per_eV_per_atom": 0.3, "unenhanced_sommerfeld_coefficient_mJ_per_K2_per_mol_of_atoms": 0.7, "density_g_per_cm3": 6.45, "volume_Å3_per_atom": 19.97, "magnetic_order": "none", "dimensions_of_bonding": 3, "is_polar": false, "nearest_neighbours_Å": {"Zr–P": 2.6, "Zr–As": 2.67}, "neighbours": {"Zr1": "6 As (3 at 2.67 and 3 at 2.78 Å) and 10 Zr (1 at 3.48, 3 at 3.76 and 6 at 3.79 Å) [ZrAs₆ octahedron]", "Zr2": "3 P at 2.60 Å, 3 As at 2.81 Å and 10 Zr (1 at 3.48, 3 at 3.56 and 6 at 3.79 Å) [ZrP₃As₃ octahedron, angles 85 to 94°]", "As1": "6 Zr at 2.67 Å", "As2": "6 Zr (3 at 2.78 and 3 at 2.81 Å)", "P": "6 Zr at 2.60 Å"}, "lowest_mixture_of_other_formulas": [{"formula": "ZrAs", "space_group": "P6_3/mmc", "share_of_atoms": 0.5, "formation_energy_eV_per_atom": -1.332, "structure_is_from": "the Materials Project"}, {"formula": "Zr2AsP", "space_group": "P6_3/mmc", "share_of_atoms": 0.5, "formation_energy_eV_per_atom": -1.499, "structure_is_by_analogy": true}], "energy_above_that_mixture_meV_per_atom": 1}, "structure": {"cell": {"a": 3.793, "c": 12.826}, "sites": [["Zr", "2d", "1/3", "2/3", 0.1192], ["Zr", "2d", "1/3", "2/3", 0.3905], ["As", "1a", 0, 0, 0], ["As", "2d", "1/3", "2/3", 0.7467], ["P", "1b", 0, 0, 0.5]], "relaxed_in": "r²SCAN", "before_relaxation": {"source": "a calculated one from the Open Quantum Materials Database", "space_group": "P-3m1", "cell": {"a": 3.794, "c": 12.901}, "sites": [["Zr", "2d", "1/3", "2/3", 0.119], ["Zr", "2d", "1/3", "2/3", 0.3909], ["As", "1a", 0, 0, 0], ["As", "2d", "1/3", "2/3", 0.7466], ["P", "1b", 0, 0, 0.5]]}}, "notes_on_the_results": {"notes": ["Through its 6 As, Zr1 shares a face with 1 Zr, edges with 9 Zr, and corners with 9 Zr (Zr–As–Zr 134 to 180°). Through its 3 As and 3 P, Zr2 shares a face with 1 Zr, edges with 9 Zr, and corners with 9 Zr (Zr–As/P–Zr 134 to 180°).", "The formation energy is relative to ω-Zr (lower in r²SCAN than its usual form), black As (not its usual form) and black P (measured enthalpies usually start from red P or else from white P, which lies higher).", "The relaxed crystal is itself among the listed phases, one from OQMD.", "No lower state came from starting with parallel spins.", "Its electrons could fill whole bands, but these overlap the next by at least 1.02 eV."]}, "run_times": {"relaxation_and_ground_state": ["The learned potential PET-MAD, first guess at the structure, which DFT may not use (8 atoms): 16 s on 4 vCPUs (AMD EPYC).", "r²SCAN single point, 5 runs (8 atoms): from 6 s (225 k-points, light settings) to 14 s (676 k-points) on 4 vCPUs (AMD EPYC), summing to 50 s.", "r²SCAN relaxation (8 atoms, 300 k-points, 4 steps): 7 s on 16 vCPUs (AMD EPYC).", "r²SCAN single point with band energies (8 atoms, 324 k-points, bands at 178 k-points): 11 s on 16 vCPUs (AMD EPYC).", "Together these used 9.2 vCPU-minutes."]}}